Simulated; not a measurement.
{"molecule": "ZnMe(OAc)", "what": "The cross section and rate for the ionisation of (acetato)(methyl)zinc by electrons, with its polarisability, in the gas", "formula": "C3H6O2Zn", "ligands": {"Me": "methyl", "OAc": "acetato"}, "about": "Each species is calculated as one molecule in vacuum, in its lowest form found. Molecules are chosen to fill series, and some have never been made.", "series": ["The ions of MMe(OAc), in the gas", "The ions of Zn(OAc)X, in the gas", "The ions of ZnMeX, in the gas", "The ions of ZnMe₂₋ₙ(OAc)ₙ, in the gas"], "method": {"structure": "The lowest form found of the neutral, a singlet, from starts that the learned potential OrbMol-v2 proposed. It was relaxed in ωB97X-D3(BJ), in PySCF.", "cross_section": "The binary-encounter-Bethe (BEB) model of Kim and Rudd (Phys. Rev. A 50, 3954), a formula with no fitted constant, on the binding and kinetic energies of Hartree–Fock orbitals from PySCF 2.15.1. Those are in def2-TZVP. The level with the largest share (97%) of the orbital that ωB97X-D3(BJ)'s ion lacks is moved to ωB97M-V's vertical ionisation energy, as is any that lies above that, and the others keep Hartree–Fock's energies, which are often too deep. The rates depend strongly on those levels, so they're rougher than the peak. It's the total over all the ions that a collision gives, but leaves out excitation followed by autoionisation. Orbitals of like energies are listed together. Atoms beyond Ne have that basis uncontracted, and SBKJC core potentials, after Huo and Kim (Chem. Phys. Lett. 319, 576). Ionisation from those cores is left out.", "on_G₀W₀'s_levels": "The same sum, on ωB97X-D3(BJ)'s orbitals in that basis, with their binding energies from PySCF's G₀W₀ (density-fitted, by analytic continuation), and with no level moved. Each estimates a band of the photoelectron spectrum, without spin–orbit coupling, though beyond about 20 eV a real band often breaks up into satellites. Levels that DFT puts deeper than 40 eV only keep DFT's energies, and are marked so. A level's make-up is Löwdin's, in the free atoms' orbitals.", "dipole_and_polarisability": "ωB97M-V without its VV10 term, in PySCF, with all electrons in x2c-TZVPPall and diffuse functions. The polarisability is the electronic part alone, from the dipole in small static fields."}, "checks_against_measurements": ["On 13 measured peak cross sections of main-group molecules (etchants, CO2 and halides of Si, Ga, Ge and Sn), BEB on Hartree–Fock's levels is off by a mean of 1.54 Å² (20.6%), and it misses the limits that were set beforehand (20% in values, 50% in their differences, and 85% of those with the right sign). Its mean signed error is -9.8%, and its largest is 3.71 Å². Its differences between related molecules are 38% off, and 10 of the 11 that are clearly not zero have the right sign. On those 13, BEB on G₀W₀'s levels is off by 22.7%, and misses the limits too. On 7 more (alcohols, oxides of nitrogen and C2H2), which are too few to judge, the two are off by 12.5% and 20.6%, or 16.1% and 19.5% with a rough value for SiMe4.", "The rates, and the cross sections away from the peak, aren't checked.", "On 240 measured photoelectron bands up to 20 eV, of 50 small closed-shell molecules with no metal (matched in order), G₀W₀ is off by a mean of 0.24 eV (1.6%) and at most 1.0 eV, which passes the limit of 3% that was set beforehand. On 58 measured first bands of closed shells, many with heavy atoms, G₀W₀ is off by a mean of 0.15 eV (1.3%) and at most 0.5 eV, which passes the limit of 3% that was set beforehand. Radicals' aren't checked.", "On 16 measured polarisabilities (of hydrides, halides, three metallocenes and OsO4), ωB97M-V is off by a mean of 0.31 Å³ (3.6%), which passes the limit of 6% that was set beforehand, as do its trends. It had no case like this one, so this counts as unchecked."], "vertical_ionisation_energy_eV": {"ωB97M-V": 10.29, "PBE0-D3(BJ)": 9.98, "r²SCAN-D4": 9.72, "B2GP-PLYP-D3(BJ)": 10.24, "CCSD(T)": 10.3}, "Hartree–Fock_orbitals_[binding_eV,kinetic_eV,electrons]": [[10.7, 34.5, 2, "moved to the ionisation energy"], [12.4, 62.6, 2], [12.5, 74.4, 2], [13.5, 52.2, 2], [14.4, 29.6, 4], [15.0, 37.4, 2], [15.5, 35.3, 2], [17.3, 40.7, 2], [18.0, 68.4, 4], [20.6, 85.7, 2], [21.5, 268.4, 4], [21.7, 290.8, 6], [24.8, 45.4, 2], [27.6, 39.0, 2], [35.8, 77.3, 2], [39.2, 67.0, 2], [106.1, 151.1, 6], [158.3, 79.1, 2], [306.7, 436.0, 6], [559.2, 794.4, 4]], "BEB_cross_section_Å²": {"12 eV": 0.205, "15 eV": 0.935, "20 eV": 3.2, "30 eV": 7.04, "50 eV": 10.7, "70 eV": 11.9, "100 eV": 12.1, "200 eV": 10.4, "500 eV": 6.6, "1000 eV": 4.18}, "its_peak": {"eV": 90, "Å²": 12.1}, "BEB_rate_coefficient_for_Maxwellian_electrons_m³_per_s": {"kT = 2 eV": {"value": 1.5e-16, "with_the_methods'_highest_and_lowest_ionisation_energies": [1.5e-16, 1.9e-16]}, "kT = 3 eV": {"value": 1.5e-15, "with_the_methods'_highest_and_lowest_ionisation_energies": [1.5e-15, 1.7e-15]}, "kT = 5 eV": {"value": 1.1e-14, "with_the_methods'_highest_and_lowest_ionisation_energies": [1.1e-14, 1.2e-14]}, "kT = 10 eV": {"value": 6.9e-14, "with_the_methods'_highest_and_lowest_ionisation_energies": [6.9e-14, 7.2e-14]}}, "on_G₀W₀'s_levels": {"G₀W₀_levels_[binding_eV,kinetic_eV,electrons,make-up]": [[10.4, 42.2, 2, "66% C 2p"], [10.8, 82.9, 2, "92% O 2p"], [11.2, 66.4, 2, "99% O 2p"], [12.5, 53.8, 2, "45% O 2p, 27% C 2p"], [13.7, 47.1, 2, "52% C 2p, 34% H 1s"], [13.8, 41.4, 2, "53% C 2p, 36% H 1s"], [14.0, 36.2, 2, "46% C 2p, 27% H 1s"], [14.5, 40.3, 2, "44% C 2p, 28% H 1s"], [15.8, 144.6, 2, "35% Zn 3d, 30% O 2p"], [15.9, 128.1, 2, "31% O 2p, 28% Zn 3d"], [16.0, 82.6, 2, "46% C 2p, 22% O 2p"], [17.1, 297.2, 4, "97% Zn 3d"], [17.2, 239.5, 2, "78% Zn 3d"], [17.4, 196.3, 4, "60% Zn 3d, 24% O 2p"], [18.5, 64.2, 2, "33% O 2p"], [22.0, 37.7, 2, "53% C 2s, 40% H 1s"], [24.3, 39.6, 2, "48% C 2s, 24% H 1s"], [30.2, 78.6, 2, "68% O 2s, 28% C 2p"], [33.3, 67.2, 2, "54% O 2s, 26% C 2s"], [90.4, 150.4, 6, "100% Zn 3p", "DFT's"], [137.6, 78.7, 2, "99% Zn 3s", "DFT's"], [280.7, 435.5, 6, "99% C 1s", "DFT's"], [522.8, 793.8, 4, "100% O 1s", "DFT's"]], "BEB_cross_section_Å²": {"12 eV": 0.288, "15 eV": 1.32, "20 eV": 3.88, "30 eV": 7.97, "50 eV": 11.9, "70 eV": 13.1, "100 eV": 13.4, "200 eV": 11.6, "500 eV": 7.5, "1000 eV": 4.77}, "its_peak": {"eV": 92, "Å²": 13.4}, "BEB_rate_coefficient_for_Maxwellian_electrons_m³_per_s": {"kT = 2 eV": 2e-16, "kT = 3 eV": 1.9e-15, "kT = 5 eV": 1.4e-14, "kT = 10 eV": 7.9e-14}, "agreement": "Its first level, at 10.35 eV, is 1% above ωB97M-V's vertical ionisation energy. Its peak is 11% above that on Hartree–Fock's levels, and its rate at kT = 3 eV is 26% above theirs."}, "in_ωB97M-V": {"dipole_moment_D": 0.77, "mean_polarisability_Å³": 9.91}, "atoms_in_ωB97X-D3(BJ)_Å": "Zn 0.000 0.000 0.000; C 1.314 1.082 0.928; H 2.022 1.522 0.222; H 1.879 0.471 1.635; H 0.833 1.889 1.484; O -0.393 -1.331 -1.508; C -1.606 -1.338 -1.137; C -2.626 -2.159 -1.870; O -1.946 -0.618 -0.149; H -2.155 -3.030 -2.323; H -3.049 -1.542 -2.666; H -3.431 -2.451 -1.197", "run_times": ["ωB97X-D3(BJ) relaxations of a neutral species, with its vibrations, and its single points in four functionals and with spin–orbit coupling, and its ions at that structure, its Hartree–Fock orbitals and its dipole in small fields, in PySCF (12 atoms): 606 s on 8 vCPUs (AMD EPYC).", "ωB97X-D3(BJ) single points of a neutral and its cation, with the neutral's Hartree–Fock orbitals and G0W0 levels, in PySCF (12 atoms): 124 s on 4 vCPUs (AMD EPYC)."]}